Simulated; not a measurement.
{"formula": "CaPd", "space_group": "Cmcm", "property": "orbital make-up of the electronic states", "method": {"name": "r²SCAN, with Löwdin's projections of the states", "program": "our DFT code", "known_error": "In our tests on 61 crystals, our DFT code and VASP agreed within 0.05 eV on a centre and 1 point on a share nine times in ten, but another choice of orbitals often changes a share by 10 to 60% of itself, and typically moves a centre by 0.1 eV, or by 0.3 for an early metal's d and 0.7 for a metal's p."}, "notes": ["Our DFT code projects the states on free atoms' orbitals, made orthogonal by Löwdin's method, and our own script averages over energy, so counts and shares are approximate.", "A shell's centre is the mean energy of the middle 80% of its filled states, over all its element's atoms, and its marks are the means around their 10% and 90% points. Its count includes its share of the bonds, so a formally empty shell has one too.", "Energies are from the Fermi level, and states are counted down to −12 eV. A shell may have gaps between its marks, so its centre is a mean and needn't be a level. Weight in a distant band can pull a mark far out, and the centre too.", "Densities of states are of both spins, and are converged to about 5%, except beside narrow peaks and in dips. Those at the Fermi level are averaged over about 0.1 eV, so beside a steep edge they take in its tail.", "The empty d shell of Ca is projected on for the shares, and not for the counts.", "The d shell of Ca is wide enough to take in part of the neighbours' states, so its weight at the Fermi level can be too high."], "caution": "Some of these results are doubtful; see the notes after them.", "values": {"filled_shells": {"Pd 4d": {"electrons_per_atom": 9.7, "centre_eV": -2.5, "lower_mark_eV": -3.4, "upper_mark_eV": -1.5}}, "states_at_the_fermi_level_per_eV_per_atom": 0.3, "mean_states_per_eV_per_atom_in_ranges_from_the_fermi_level": {"−1.5 to 0 eV": 0.59, "−0.3 to 0 eV": 0.43, "0 to 0.3 eV": 0.2, "0 to 1.5 eV": 0.4}, "shares_at_the_fermi_level_percent": {"Ca 3d": 37, "Pd 4d": 17, "the rest": 46}, "states_at_the_fermi_level_per_eV_per_atom_of_its_element": {"Ca 3d": 0.22, "Pd 4d": 0.1}}, "structure": {"cell": {"a": 3.928, "b": 10.751, "c": 4.393}, "sites": [["Ca", "4c", 0, 0.1398, 0.25], ["Pd", "4c", 0, 0.4229, 0.25]], "relaxed_in": "r²SCAN", "starting_structure": "a calculated one from the Alexandria database"}, "ground_state": {"method": "r²SCAN", "program": "our DFT code", "energy_above_hull_meV_per_atom": 0, "magnetic_order": "none"}, "notes_on_the_results": {"notes": ["Within 1.5 eV of the Fermi level the density of states, per eV and atom and averaged over about 0.1 eV, is highest (1.89) at the lower end of that range. Within 1.5 eV of the Fermi level it is lowest (0.18) at +0.25 eV.", "The rest of the states lies in shells that aren't named, such as most elements' outer s, or in no orbital, as between the atoms. At the Fermi level it is so large that the named shells are a poor description. Most metals' empty p shells aren't projected on, so their neighbours' counts and shares take in part of that weight."]}, "run_times": {"this_property": ["Our DFT code, r²SCAN single point with density of states, 2 runs (4 atoms, 800 k-points, 4,860-point k-mesh for the density of states): 13 s each on 16 vCPUs (AMD EPYC).", "Of these, the runs added for the analysis of the shells (methods run: r²SCAN) used 3.5 vCPU-minutes.", "Of these, the runs added for the analysis of the Fermi level (methods run: r²SCAN) used 3.5 vCPU-minutes.", "A calculation may also rest on runs that weren't added for it."]}}